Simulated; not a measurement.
{"formula": "Ag2Te", "space_group": "Pmmn", "property": "electric field gradients and quadrupole couplings", "method": {"name": "r²SCAN", "program": "dft", "known_error": "In our tests on 74 crystals, 83 quadrupole couplings of various elements lay typically 10% from the measured ones, and within 25% four times in five, though small ones can be far off."}, "notes": ["The gradients are for atoms at rest. Vzz is the tensor's principal value of largest size.", "Spin–orbit coupling is left out, which can move the gradients at and beside Te. In our tests it moved some heavy elements' by next to nothing, and Bi's in Bi₂Se₃ by over half.", "The remaining notes are on the crystal's structure and ground state.", "The ground state's two gaps alone don't show whether spin–orbit coupling has inverted the bands.", "r²SCAN puts Cu's and Ag's filled d levels too high, so such a compound's gap is typically 0.6 to 1.1 eV too narrow, and can close."], "caution": "Some of these results are doubtful; see the notes after them.", "values": {"sites": {"Ag": {"Vzz_1e21_V_per_m2": 4.25, "asymmetry": 0.04, "Vzz_axis": "at 89° to its shortest bond (to Te)"}, "Te": {"Vzz_1e21_V_per_m2": -11.7, "asymmetry": 0.93}}}, "structure": {"origin_choice": 2, "cell": {"a": 4.823, "b": 6.14, "c": 4.949}, "sites": [["Ag", "4e", 0.25, 0.5107, 0.1603], ["Te", "2a", 0.25, 0.25, 0.678]], "relaxed_in": "r²SCAN", "starting_structure": "a calculated one from the Alexandria database"}, "ground_state": {"method": "r²SCAN", "program": "dft", "energy_above_hull_meV_per_atom": 15, "magnetic_order": "none"}, "notes_on_the_results": {"notes": ["Among the atoms of Ag, Vzz lies along 2 different directions.", "By Löwdin's projections, Ag's d orbitals hold 9.91 electrons, and dxy + dx²−y² − (dxz + dyz)/2 − dz² is −0.02, with z along the axis of Vzz. These counts move charge from anions to cations, so they compare only between sites with like neighbours, and to about 0.03 electron. A positive imbalance makes Vzz more positive, but uneven p orbitals, which aren't counted, often outweigh it.", "At Te, a coarser mesh of k-points may change the gradient by up to a quarter, or by 0.04 × 10²¹ V/m² where it is small.", "Where the asymmetry is near 1, Vzz's sign and axis say little.", "The remaining notes are on the crystal's structure and ground state.", "The crystal lies 15 meV per atom above another structure of this formula, one from our own calculations in space group P2_1/c.", "Another structure of this formula, a measured one (COD 2001429) in space group P2_1/c, lies 6 meV per atom below the crystal."]}, "run_times": {"this_property": ["r²SCAN single point with electric field gradients (6 atoms, 2,592 k-points): 11 s on 16 vCPUs (AMD EPYC).", "r²SCAN single point with electric field gradients (6 atoms, 1,296 k-points): 58 s on 4 vCPUs (Intel Xeon).", "r²SCAN single point (6 atoms, 588 k-points): 39 s on 4 vCPUs (Intel Xeon).", "Together these used 9.4 vCPU-minutes."]}}